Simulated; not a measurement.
{"formula": "Gd2Au5Al10Si2", "space_group": "I4/mmm", "property": "altermagnetism and spin splitting", "method": {"name": "r²SCAN", "program": "dft", "known_error": "Its classing of a given order agreed with a second analysis for all 137 antiferromagnets in our tests, so it is as sure as the calculated order and structure."}, "notes": ["These values belong to the calculated collinear order, which may well not be the real one, and another order would have others.", "The values leave out spin–orbit coupling.", "The remaining notes are on the crystal's structure and ground state.", "r²SCAN can choose the wrong magnetic order in a metal."], "caution": "The crystal's structure or ground state is in some doubt; see the notes after the results.", "structure": {"cell": {"a": 4.251, "c": 38.877}, "sites": [["Gd", "4e", 0, 0, 0.1104], ["Au", "2a", 0, 0, 0], ["Au", "4e", 0, 0, 0.2116], ["Au", "4e", 0, 0, 0.4249], ["Al", "4d", 0, 0.5, 0.25], ["Al", "8g", 0, 0.5, 0.0384], ["Al", "8g", 0, 0.5, 0.1746], ["Si", "4e", 0, 0, 0.3633]], "relaxed_in": "r²SCAN", "starting_structure": "a calculated one from the Open Quantum Materials Database"}, "values": {"is_altermagnet": false, "largest_spin_moment_within_a_sphere_μB": 7.14}, "ground_state": {"method": "r²SCAN", "program": "dft", "energy_above_hull_meV_per_atom": 17, "magnetic_order": "antiferromagnetic", "kind_of_order_is_decided_in_this_method": false}, "notes_on_the_results": {"notes": ["In the calculated order, spins are parallel out to 10.48 Å, and opposed in all of the Gd–Gd pairs at 11.27 Å and in none at 12.02 Å. The real crystal's pattern can be another.", "It isn't an altermagnet, since a translation takes one spin's atoms to the other's, which makes the two spins' bands the same at every k-point. None of the orders that were searched is one.", "The remaining notes are on the crystal's structure and ground state.", "The magnetic order is undecided, since the lowest states are too close to rank with confidence."]}}